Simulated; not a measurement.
{"formula": "Cu2ZnO4", "space_group": "R3m", "property": "plasma frequency and Fermi velocity", "method": {"name": "r²SCAN", "program": "The DFT code and BoltzTraP2 26.3.1", "known_error": "In our tests on 28 metals, its plasma frequencies missed the measured ones by 13% in the median and were mostly too high, most of all in the magnets Fe and FeSn, at 1.7 and 2.6 times the measured."}, "notes": ["BoltzTraP2 interpolated the bands from 213 irreducible k-points. The sums over the Fermi surface are at 300 K, without spin–orbit coupling. The plasma frequency is Drude's, unscreened. All electrons are taken to have one mean free path λ, which isn't calculated. Correlations that make electrons heavier are left out.", "These are the figures of the magnetic order that is given, and can change much with that order.", "The remaining notes are on the crystal's structure and ground state.", "Without a U, r²SCAN can turn an insulating oxide or halide with moments into a metal.", "r²SCAN can give a metal moments that are too large, or that the real one lacks, and can choose the wrong order."], "structure": {"cell": {"a": 5.829, "c": 14.469}, "sites": [["Cu", "3a", 0, 0, 0], ["Cu", "9b", 0.1672, 0.8328, 0.2093], ["Zn", "3a", 0, 0, 0.3772], ["Zn", "3a", 0, 0, 0.7535], ["O", "3a", 0, 0, 0.136], ["O", "3a", 0, 0, 0.6165], ["O", "9b", 0.1544, 0.8456, 0.4664], ["O", "9b", 0.1773, 0.8227, 0.9539]], "relaxed_in": "r²SCAN", "starting_structure": "a calculated one from the Materials Project"}, "values": {"plasma_frequency_eV": 1.4, "rms_fermi_velocity_1e5_m_per_s": 1.3, "resistivity_times_mean_free_path_1e-16_ohm_m2": 36.6, "lowest_plasma_frequency_eV": 0.3, "highest_plasma_frequency_eV": 1.71, "resistivity_times_mean_free_path_along_best_axis_1e-16_ohm_m2": 24.9, "resistivity_times_mean_free_path_along_worst_axis_1e-16_ohm_m2": 686}, "ground_state": {"method": "r²SCAN", "program": "dft", "energy_above_hull_meV_per_atom": 85, "magnetic_order": "antiferromagnetic"}, "notes_on_the_results": {"notes": ["The plasma frequency is 1.71 eV in the ab plane and 0.30 along c, with a root mean square of 1.40. On their own k-mesh, these sums have 0.45 states per eV and atom at the Fermi level.", "The resistivity times λ is 24.9 × 10⁻¹⁶ Ω m² in the ab plane and 686 along c, with a harmonic mean of 36.6.", "The remaining notes are on the crystal's structure and ground state.", "The crystal lies 85 meV per atom above another structure of this formula, one from the Materials Project in space group Fd-3m."]}, "run_times": {"this_property": ["r²SCAN single point with band energies, 7 runs (28 atoms, 392 k-points, spin-polarised): from 26 s (bands at 35 k-points) to 2.1 min (bands at 213 k-points) on 16 vCPUs (AMD EPYC), summing to 11 min.", "BoltzTraP2, band interpolation and Boltzmann transport, 3 runs (28 atoms, 24 bands): from 4 s (35 irreducible k-points) to 6 s (98 irreducible k-points) on 4 vCPUs (Intel Xeon), summing to 15 s.", "Together these used 2.9 vCPU-hours."]}}